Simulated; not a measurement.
{"formula": "MoS2", "space_group": "P6_3/mmc", "property": "point defect", "of": {"defect": "Au on Mo's site"}, "method": {"name": "r²SCAN+rVV10 supercell at one k-point, searched from several starting structures in PBEsol, corrected for its size, and set against HSE06's band edges, with the energies of the states that are stable or nearly so from a larger supercell of 114 atoms", "program": "VASP 6.6.1, with our DFT code for the band edges and the permittivity, and pydefect 0.10.1 for the correction", "known_error": "Twenty-nine levels of Ti to Cu, nearly all in tetrahedral semiconductors, were 0.2 eV from measured ones on average, but both in gaps of over 3.5 eV were 0.8 too high; formation energies were 0.5 eV off for Schottky and Frenkel pairs, nearly all in halides, and a like calculation of neutral oxygen vacancies was 0.8 eV off; those tests had no larger supercell and no 4d or 5d guest."}, "notes": ["Charges from +1 to −3 were calculated, in a supercell of 54 atoms whose images lie 9.5 Å apart. There, at one mean-value k-point, away from Γ, VASP relaxed 22 defect structures with PBEsol, and then, with r²SCAN+rVV10, the best at each charge that the defect held. A relaxation stops, often at its first step in the second functional, once it is predicted to gain under 4 meV more in the first or 8 meV in the second, and that gain is counted. One that runs out of steps may have up to 50 meV left. The size correction (after Kumagai and Oba) uses a static permittivity of 5.8 to 14.8 by axis.", "Spin–orbit coupling is left out, though it is strong in the 5d shell of Au, so any level or spin that involves that shell is less sure."], "caution": "Some of these results are doubtful; see the notes after them.", "structure": {"cell": {"a": 3.173, "c": 12.435}, "sites": [["Mo", "2c", "1/3", "2/3", 0.25], ["S", "4f", "1/3", "2/3", 0.6249]], "relaxed_in": "r²SCAN+rVV10", "starting_structure": "a measured one from the Crystallography Open Database"}, "values": {"host_band_gap_eV": 1.47, "stable_charges": [1, 0, -1, -2], "transition_levels": [{"charges": "+1/0", "above_valence_band_eV": 0.14, "below_conduction_band_eV": 1.33}, {"charges": "0/-1", "above_valence_band_eV": 0.72, "below_conduction_band_eV": 0.75}, {"charges": "-1/-2", "above_valence_band_eV": 1.25, "below_conduction_band_eV": 0.23}], "formation_energy_with_fermi_level_at_valence_band_top_eV": {"+1": 4.16, "0": 4.3, "-1": 5.02, "-2": 6.27}, "formation_energy_with_fermi_level_in_mid_gap_eV": 4.28, "growth_for_these_energies": {"favours_the_defect": "most", "chemical_potentials_from_elements_at_0_K_eV": {"Au": -0.18, "Mo": -2.97}, "in_equilibrium_with": ["elemental S", "solid AuS from our own calculations"]}, "unpaired_electrons": {"+1": 0, "0": 1, "-1": null, "-2": 1}, "capture_of_a_carrier": {"charge_before": 0, "captures": "electron", "zero_phonon_line_eV": 0.75, "relaxation_energy_eV": 0.06, "mean_phonon_energy_meV": null, "huang_rhys_factor": null, "classical_barrier_to_nonradiative_capture_eV": null, "emission_peak_if_radiative_eV": 0.69, "emission_width_at_300_K_eV": 0.13}}, "ground_state": {"method": "r²SCAN+rVV10", "program": "our DFT code", "energy_above_hull_meV_per_atom": 0, "magnetic_order": "none"}, "notes_on_the_results": {"notes": ["Aligned by the mean electrostatic potential, HSE06's valence-band top lies 0.28 eV below r²SCAN+rVV10's, and its conduction-band bottom 0.18 eV above r²SCAN+rVV10's, whose gap is 1.02 eV with the supercell's settings. Unless it is said below, a deep level stays put while those edges move, so its depth changes by that edge's shift.", "With r²SCAN+rVV10, VASP also relaxed the states that are stable or nearly so in a larger supercell, of 114 atoms whose images lie 13.8 Å apart, and corrected them likewise. That changed their energies by +0.21 eV at +1, +0.21 eV at 0, +0.15 eV at −1, +0.09 eV at −2 and +0.27 eV at −3. The results include those changes, while the structures, the relaxation that follows a capture and any other state's energy are the first cell's. Counting from the valence-band top, the first cell alone gave (+1/0) at 0.14 eV; (0/−1) at 0.78 eV; (−1/−2) at 1.31 eV. A still larger cell might move the formation energy by up to as much again, either way.", "At a charge of −1, it has 4 S at 2.37 Å and 2 Mo at 2.79 to 2.83 Å, where Mo had 6 S at 2.40 Å (of which 2 S are now 2.91 Å away), and lies 0.6 Å off the site. At a charge of −2, with one unpaired electron and 49% of the atoms' spin on two Mo, it has 4 S at 2.35 to 2.38 Å and 2 Mo at 2.81 Å, where Mo had 6 S at 2.40 Å (of which 2 S are now 2.92 Å away), and lies 0.6 Å off the site. At a charge of 0, with one unpaired electron and 60% of the atoms' spin on two Mo, it has 4 S at 2.35 to 2.39 Å and 2 Mo at 2.82 Å, where Mo had 6 S at 2.40 Å (of which 2 S are now 2.90 Å away), and lies 0.5 Å off the site. At a charge of +1, it has 5 S at 2.37 to 2.87 Å and 2 Mo at 2.83 to 2.87 Å, where Mo had 6 S at 2.40 Å (of which 1 S is now 2.92 Å away), and lies 0.5 Å off the site.", "At a charge of 0 the defect can capture an electron from the conduction-band bottom, which frees 0.75 eV. The atoms then move, by 1.3 amu^½ Å in mass-weighted distance, and give 0.06 eV to phonons, so the emission peaks at 0.69 eV. They relax too little within the cell for the phonons' energy to be told from noise, but by a classical estimate the band is 0.13 eV wide at half its height at 300 K. As it came, that energy is 31 meV, for a Huang–Rhys factor of 1.9, which is only for information. The two states' parabolas cross 2.0 eV up, which is the classical barrier to capture without light. Any error in HSE06's gap passes into these energies. This isn't the light of a transition within Au's own d or f shells, which wasn't calculated. With so little relaxation the barrier can't be told from noise either. In our tests in GaN, this method's emission peaks were 0.15 to 0.9 eV too low.", "Where Au has a partly filled d or f shell, its levels are less sure, since r²SCAN misplaces such a shell. The spin isn't settled, since in the first supercell, with two unpaired electrons the charge of −1 lies only about 0.05 eV higher than with none. That near the conduction-band bottom, and at so high a charge, (−1/−2) may not lie in the gap at all, given the error of the correction for the cell's size. Not every starting structure settled in the search for a distortion that traps a hole at a charge of −3, so a lower state at a charge of −2 may have been missed.", "These numbers aren't settled, and are only for information. With the Fermi level at the valence-band top, the formation energy came out at 7.98 eV at a charge of −3.", "The level (+1/0) lies inside r²SCAN's own valence band, and would leave the gap if it moved with that edge to HSE06's. Each charge's spin was chosen at a k-point that splits degenerate levels, and in PBEsol unless another came close there, so a higher one may be the true one. Only the nearest neighbours are listed, so longer bonds may be left out.", "The functionals r²SCAN+rVV10 and HSE06 agree that this defect can turn positive (a donor level) or negative (an acceptor level), and that it is stable at a charge of +1, 0, −1 and −2. A level counts here however deep it is, and needn't dope the crystal. Of the levels that can be compared, (+1/0) differs most: r²SCAN+rVV10 and HSE06 put it 10% and 0% of the way up their gaps, and differ by 10% of the gap. These results aren't independent: the hybrid starts from r²SCAN+rVV10's structures and spins and tries no other charge, and r²SCAN+rVV10 takes HSE06's band edges. The defect wasn't calculated in DD-RSH-CAM.", "Across a series of dopants on Mo's site in this crystal, r²SCAN+rVV10, HSE06 and DD-RSH-CAM agree on the trend of the levels that all three give as values. Among 20 dopants, 224 pairs of those levels have the same charges and lie at least 5% of the gap apart in some functional, and all three put 224 of these pairs in the same order. That leaves out any level that one of them doesn't settle, on which they may agree less. On whether a dopant can turn positive, negative, both or neither anywhere in the gap, they agree for 19 of the 20 whose stable charges all three give.", "The remaining notes are on the crystal's structure and ground state.", "At its size, the gap in r²SCAN+rVV10 is typically 20 to 40% too narrow, by our tests, and can be under half the real one."]}, "run_times": {"this_property": ["Our DFT code, r²SCAN single point, 2 runs (6 atoms): 4 s (98 k-points) and 9 s (432 k-points) on 4 vCPUs (Intel Xeon).", "Our DFT code, r²SCAN single point with band energies, 4 runs (6 atoms): from 7 s (98 k-points, bands at 8 k-points) to 11 s (98 k-points, bands at 79 k-points) on 4 vCPUs (Intel Xeon), summing to 34 s.", "Our DFT code, HSE06 single point with band energies (6 atoms, 243 k-points, bands at 4 k-points): 47 s on 16 vCPUs (Intel Xeon).", "Our DFT code, r²SCAN DFPT Γ-point phonons, permittivity and Born charges with their ground state (6 atoms, 243 k-points, further k-points of its own for the field's response): 12 s on 16 vCPUs (Intel Xeon).", "pydefect, finite-size charge corrections, 29 runs: 2 to 3 s each on 4 vCPUs, summing to 63 s.", "Its runs, timed or not, include those on the perfect crystal, and any on an element, but not those behind its hull of competing phases."]}}